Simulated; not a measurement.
{"formula": "YP3O9", "space_group": "Cc", "property": "band gap", "method": {"name": "HSE06, without phonons or spin–orbit coupling, but for the values that name the coupling", "program": "dft"}, "notes": ["HSE06's band edges were sought on its k-mesh, at points where the ground state's bands lie at or near their edges, and where its own levels pointed to a narrower gap. So a place that symmetry doesn't fix is usually taken from those bands, and is only rough.", "Coordinates of k are in the reciprocal axes of the conventional cell.", "The remaining notes are on the crystal's structure and ground state.", "A real form can lie above another if it is made at high pressure or temperature. DFT can also misrank two forms, as r²SCAN puts rutile above anatase, and hcp Co above bcc."], "structure": {"cell": {"a": 14.227, "b": 6.743, "c": 10.08, "beta": 127.59}, "sites": [["Y", "4a", 0, 0.2333, 0], ["P", "4a", 0.152, 0.4115, 0.8349], ["P", "4a", 0.2573, 0.0822, 0.7734], ["P", "4a", 0.3469, 0.3949, 0.6624], ["O", "4a", 0.068, 0.3182, 0.858], ["O", "4a", 0.1026, 0.4898, 0.1725], ["O", "4a", 0.1362, 0.013, 0.6322], ["O", "4a", 0.2289, 0.4285, 0.4777], ["O", "4a", 0.2505, 0.2528, 0.8774], ["O", "4a", 0.3174, 0.1855, 0.7001], ["O", "4a", 0.3438, 0.0665, 0.3964], ["O", "4a", 0.3603, 0.4527, 0.2798], ["O", "4a", 0.4488, 0.3687, 0.6583]], "relaxed_in": "r²SCAN", "starting_structure": "a calculated one from the Materials Project"}, "values": {"band_gap_eV": 7.66, "gap_type": "indirect", "valence_top_at": "near k = (0.5, 0, −0.68)", "conduction_bottom_at": "Γ", "least_direct_gap_eV": 7.71, "least_direct_gap_at": "Γ", "band_gap_with_spin_orbit_eV": 7.66}, "ground_state": {"method": "r²SCAN", "program": "dft", "energy_above_hull_meV_per_atom": 12, "band_gap_eV": 6.49, "magnetic_order": "none"}, "notes_on_the_results": {"notes": ["Spin–orbit coupling doesn't change the gap in r²SCAN on this structure, and so is taken not to change HSE06's.", "The remaining notes are on the crystal's structure and ground state.", "The crystal lies 12 meV per atom above another structure of this formula, a measured one (COD 1533452) in space group P2_1/m."], "on_the_method": {"known_error": "In our tests on 19 crystals other than halides to which it gave over 6 eV, HSE06 missed the measured gap, mostly an edge of absorption, by 0.65 eV on average, and was usually too narrow."}}, "run_times": {"this_property": ["HSE06 single point with band energies (26 atoms, 18 k-points, bands at 1 k-point): 91 s on 16 vCPUs (AMD EPYC).", "r²SCAN+SOC single point with band energies (26 atoms, 30 k-points, with a search for the band edges over many further k-points): 9.8 min on 16 vCPUs (AMD EPYC).", "Together these used 3.0 vCPU-hours.", "Of these, the runs added for a study of the band edges with spin–orbit coupling (methods run: r²SCAN+SOC) used 2.6 vCPU-hours.", "A calculation may also rest on runs that weren't added for it."]}}